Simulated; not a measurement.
{"formula": "SrO2", "space_group": "Pnma", "property": "Seebeck coefficient against doping and temperature", "of": {"carriers": "electrons"}, "method": {"name": "Boltzmann equation at a constant relaxation time, on r²SCAN's bands with spin–orbit coupling", "program": "The DFT code and BoltzTraP2 26.3.1", "known_error": "In our only tests with gaps over 1 eV in r²SCAN, on three oxides and TiCoSb, whose gaps reach 2.2 eV, it fell short of all 14 measured coefficients, typically by a third. Our checks add no k-points between the lines that a note describes, so a value can occasionally be off by several times what they show, above all where many bands cross near an edge, as in a supercell."}, "notes": ["Each mass is that of one parabolic band with as many electrons and the same conductivity or Seebeck coefficient.", "While one sign of carrier conducts, the coefficient depends on how the relaxation time changes with energy, and not on its length. The second set of values has scattering in proportion to the density of states, which in doped crystals missed measurements by more, nearly always falling short, and sometimes had the wrong sign.", "The highest power factor is sought among the dopings of 10¹⁷ to 10²¹ per cm³ that give the coefficient the carriers' own sign, and leave the Fermi level within 0.5 eV of the gap.", "Doping only moves the Fermi level in the static crystal's bands, which is crude at 10²¹ per cm³. Phonon drag and polarons are left out, and whether the crystal can be so doped or so heated isn't calculated.", "The remaining notes are on the crystal's structure and ground state.", "The crystal's structure is within 0.1 Å of space group Immm.", "The gap in r²SCAN is typically 20 to 30% too narrow, by our tests."], "caution": "Some of these results are doubtful; see the notes after them.", "structure": {"cell": {"a": 8.462, "b": 4.896, "c": 4.402}, "sites": [["Sr", "4c", 0.125, 0.25, 0.2427], ["O", "4c", 0.3705, 0.25, 0.574], ["O", "4c", 0.3798, 0.25, 0.9135]], "relaxed_in": "r²SCAN", "starting_structure": "a calculated one from the Materials Project"}, "values": {"net_doping_per_cm3": [1e+18, 1e+19, 1e+20, 1e+21], "seebeck_coefficient_microvolt_per_K": {"300 K": [-567, -370, -185, -59], "600 K": [-664, -466, -273, -104], "900 K": [-715, -517, -321, -137]}, "seebeck_coefficient_with_scattering_by_density_of_states_microvolt_per_K": {"300 K": [-515, -318, -136, -46], "600 K": [-610, -412, -222, -84], "900 K": [-670, -472, -278, -114]}, "seebeck_coefficient_by_axis_microvolt_per_K": {"a": {"300 K": [-565, -368, -184, -58], "600 K": [-662, -464, -271, -102], "900 K": [-712, -514, -318, -133]}, "b": {"300 K": [-545, -348, -159, -15], "600 K": [-616, -418, -222, -46], "900 K": [-656, -457, -260, -76]}, "c": {"300 K": [-569, -372, -187, -61], "600 K": [-668, -470, -276, -107], "900 K": [-719, -521, -324, -140]}}, "conductivity_over_relaxation_time_1e18_per_ohm_m_s": {"300 K": [0.041, 0.41, 4.0, 38], "600 K": [0.039, 0.39, 3.9, 37], "900 K": [0.038, 0.38, 3.8, 36]}, "conductivity_over_relaxation_time_by_axis_1e18_per_ohm_m_s": {"a": {"300 K": [0.037, 0.37, 3.7, 34], "600 K": [0.035, 0.35, 3.5, 33], "900 K": [0.034, 0.34, 3.4, 32]}, "b": {"300 K": [0.0054, 0.054, 0.5, 2.3], "600 K": [0.004, 0.039, 0.37, 2.0], "900 K": [0.003, 0.03, 0.28, 1.8]}, "c": {"300 K": [0.08, 0.8, 8.0, 78], "600 K": [0.079, 0.79, 7.9, 77], "900 K": [0.078, 0.78, 7.7, 76]}}, "fermi_level_above_the_conduction_band_bottom_eV": {"300 K": [-0.11, -0.04, 0.03, 0.18], "600 K": [-0.27, -0.15, -0.02, 0.17], "900 K": [-0.45, -0.27, -0.09, 0.16]}, "conductivity_mass_in_electron_masses": {"300 K": [0.69, 0.69, 0.7, 0.74], "600 K": [0.72, 0.72, 0.72, 0.76], "900 K": [0.74, 0.74, 0.74, 0.77]}, "seebeck_mass_in_electron_masses": {"300 K": [1.8, 1.8, 1.8, 2.0], "600 K": [1.9, 1.9, 1.9, 1.9], "900 K": [1.9, 1.9, 1.9, 1.8]}, "highest_power_factor_over_relaxation_time_1e10_W_per_m_K2_s": {"300 K": 16, "600 K": 43, "900 K": 69}, "doping_at_that_power_factor_per_cm3": {"300 K": 4e+20, "600 K": 6e+20, "900 K": 8e+20}, "seebeck_coefficient_at_that_power_factor_microvolt_per_K": {"300 K": -100, "600 K": -140, "900 K": -157}, "gap_of_these_bands_eV": 2.74}, "ground_state": {"method": "r²SCAN", "program": "dft", "energy_above_hull_meV_per_atom": 23, "magnetic_order": "none"}, "notes_on_the_results": {"notes": ["The bands have a gap of 2.74 eV, against a gap of 2.74 eV without spin–orbit coupling.", "Within 0.3 eV of their bottom, the conduction bands have minima at the zone-boundary point k = (0, 0, 0.5) (one valley, shared by 2 bands). Here k is in the reciprocal axes of the conventional cell. Valleys with a barrier of under 15 meV between them count as one. Where two bands cross, the interpolation can make the crossing look like a valley.", "The sums count the calculated bands' states within 1.2 eV of the band edges, with BoltzTraP2's limit on the Fermi function's argument (fd._FD_XMAX) set to 60. For the second set, our script finds the mean squared velocity at each energy in bins of 0.005 meV, on up to eight randomly shifted k-meshes.", "BoltzTraP2 interpolated the bands from 966 k-points that symmetry leaves distinct, and misses further points near the edges by about 2 meV. The crystal's lattice planes lie up to 8.5 Å apart, so each k-point near a band edge was put on a line of 12 across the zone, at right angles to those planes. As a check, the sums were repeated with lines of half as many, and with a Fourier series that is smoother from one line to the next, each time with other random shifts. That changes the given tables of Seebeck coefficients and conductivities by 4% or less, with a coefficient's size taken as at least 86 μV/K and at most 500.", "The values without an axis are for grains of all orientations side by side. It can conduct under 5% as well along b as it does at best, so the coefficient there is of little use.", "The remaining notes are on the crystal's structure and ground state.", "The crystal's relaxation moved far from the starting structure.", "The crystal lies 23 meV per atom above another structure of this formula, one from OQMD in space group C2/c.", "Another structure of this formula, a measured one (COD 1010114) in space group I4/mmm, lies 13 meV per atom below the crystal."]}, "run_times": {"this_property": ["r²SCAN+SOC single point with band energies, 6 runs (12 atoms, 48 k-points): from 20 s (bands at 50 k-points) to 4.9 min (bands at 209 k-points) on 16 vCPUs, summing to 9.2 min.", "BoltzTraP2, band interpolation and Boltzmann transport, 3 runs (12 atoms, 12 bands): from 19 s to 21 s (both of those: 966 irreducible k-points) on 4 vCPUs (AMD EPYC), summing to 60 s.", "BoltzTraP2, band interpolation and search for valleys (12 atoms, 12 bands, 345 irreducible k-points): 3 s on 4 vCPUs (AMD EPYC).", "Together these used 2.5 vCPU-hours."]}}